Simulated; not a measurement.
{"series": "Co on Mo's site in different crystals", "what_changes": "the host, in order of its band gap", "about": "These values are gathered from the members' own records, and the series may have further members that aren't given here. A pair of members is compared in the methods that have both. The methods disagree on it if two put it in opposite orders, each by more than any stated margin, and it's otherwise too close to tell if one is within that margin. Signs are counted likewise. A percentage is null where the mean size is within the margin. Agreement between methods doesn't show that they're right.", "quantities": [{"quantity": "the donor level, at which it stops being positive, in eV below the conduction-band bottom", "methods_and_checks": ["Each member is one guest atom in a supercell at one k-point, corrected for the cell's size, and usually by a larger cell in r²SCAN, which in narrow gaps has four. With VASP its structures were searched for in PBEsol and relaxed in r²SCAN, with rVV10 where that is named. The hybrids HSE06 and DD-RSH-CAM, in our DFT code, start mainly from those and from each other's, and r²SCAN's levels are set against HSE06's band edges, so the three aren't independent. Spin–orbit coupling is left out. Where an element has several sites, members may be on different ones. A value that isn't settled is left out, and the members' own records have further doubts. On 104 measured levels r²SCAN was 14% of the gap off on average, which passed our mark. It missed on 3d metals on a site and in Ge. On 105 measured levels HSE06 was 13% of the gap off on average, which passed our mark. It missed on 3d metals on a site, on interstitials and in Ge. On 98 measured levels DD-RSH-CAM was 16% of the gap off on average, which passed our mark. It missed on 3d metals on a site, on interstitials, in Ge, on single acceptors, on interstitial hydrogen and on 3d metals. The tests of the method as it's run here weren't blind: the calculation, and our rules for which values count, were refined after results on those cases had been seen, though nothing was fitted to them. In earlier blind tests against measurement, all three passed our mark on hydrogen and missed it on single donors, and r²SCAN passed it on 3d metals and missed it on single acceptors. A level in the gap is never negative, so the tally of signs says nothing here."], "members": [{"member": "MoTe2 (P6_3/mmc)", "note": "It isn't settled in HSE06 and DD-RSH-CAM.", "r²SCAN+rVV10": 0.81}, {"member": "MoSe2 (P6_3/mmc)", "note": "None was found in DD-RSH-CAM.", "r²SCAN+rVV10": 1.09, "HSE06": 1.32}, {"member": "MoS2 (P6_3/mmc)", "note": "None was found in HSE06 and DD-RSH-CAM.", "r²SCAN+rVV10": 1.35}, {"member": "MoS2 (R3m)", "note": "None was found in each method."}]}, {"quantity": "the acceptor level, at which it turns negative, in eV above the valence-band top", "methods_and_checks": ["Each member is one guest atom in a supercell at one k-point, corrected for the cell's size, and usually by a larger cell in r²SCAN, which in narrow gaps has four. With VASP its structures were searched for in PBEsol and relaxed in r²SCAN, with rVV10 where that is named. The hybrids HSE06 and DD-RSH-CAM, in our DFT code, start mainly from those and from each other's, and r²SCAN's levels are set against HSE06's band edges, so the three aren't independent. Spin–orbit coupling is left out. Where an element has several sites, members may be on different ones. A value that isn't settled is left out, and the members' own records have further doubts. On 104 measured levels r²SCAN was 14% of the gap off on average, which passed our mark. It missed on 3d metals on a site and in Ge. On 105 measured levels HSE06 was 13% of the gap off on average, which passed our mark. It missed on 3d metals on a site, on interstitials and in Ge. On 98 measured levels DD-RSH-CAM was 16% of the gap off on average, which passed our mark. It missed on 3d metals on a site, on interstitials, in Ge, on single acceptors, on interstitial hydrogen and on 3d metals. The tests of the method as it's run here weren't blind: the calculation, and our rules for which values count, were refined after results on those cases had been seen, though nothing was fitted to them. In earlier blind tests against measurement, all three passed our mark on hydrogen and missed it on single donors, and r²SCAN passed it on 3d metals and missed it on single acceptors. A level in the gap is never negative, so the tally of signs says nothing here."], "members": [{"member": "MoTe2 (P6_3/mmc)", "note": "It isn't settled in HSE06 and DD-RSH-CAM.", "r²SCAN+rVV10": 0.77}, {"member": "MoSe2 (P6_3/mmc)", "r²SCAN+rVV10": 0.65, "HSE06": 0.49, "DD-RSH-CAM": 0.39}, {"member": "MoS2 (P6_3/mmc)", "r²SCAN+rVV10": 0.63, "HSE06": 0.32, "DD-RSH-CAM": 0.31}, {"member": "MoS2 (R3m)", "r²SCAN+rVV10": 0.6, "HSE06": 0.31, "DD-RSH-CAM": 0.24}], "agreement": {"margin": 0.05, "all methods": {"on_each_member's_sign": {"agree": 3, "disagree": 0}, "on_each_pair's_order": {"agree": 0, "disagree": 0, "too_close_to_tell": 3}}, "HSE06 against r²SCAN+rVV10": {"on_each_member's_sign": {"agree": 3, "disagree": 0}, "on_each_pair's_order": {"agree": 0, "disagree": 0, "too_close_to_tell": 3}, "mean_difference": -0.253, "mean_absolute_difference_as_percent_of_the_mean_size": 40.4, "mean_absolute_difference_in_changes_between_members_as_percent_of_their_mean_size": null}, "DD-RSH-CAM against r²SCAN+rVV10": {"on_each_member's_sign": {"agree": 3, "disagree": 0}, "on_each_pair's_order": {"agree": 0, "disagree": 0, "too_close_to_tell": 3}, "mean_difference": -0.313, "mean_absolute_difference_as_percent_of_the_mean_size": 50.0, "mean_absolute_difference_in_changes_between_members_as_percent_of_their_mean_size": null}}}, {"quantity": "formation energy from the elements at 0 K, with the Fermi level in mid-gap, in eV", "methods_and_checks": ["The guest comes from its element at 0 K, and any atom that it replaces returns to its own, so no compound limits their chemical potentials. The Fermi level is in the middle of HSE06's gap, and each method has its own lowest charge there. The elements have r²SCAN's structures and magnetic orders in each method, but for weak moments and moves worth under 0.05 eV, and any change that r²SCAN found in a larger supercell is added in each. Unless it's noted otherwise, the r²SCAN and rev-vdW-DF2 values are VASP's, shifted by our DFT code's difference from it on single points in r²SCAN. The HSE06 value comes from the same code and supercells as its levels, with no dispersion forces. The rev-vdW-DF2 value comes from single points in VASP on r²SCAN's structures and spins, at each charge within 0.5 eV of the lowest in r²SCAN. HSE06's and rev-vdW-DF2's formation energies haven't been checked against measurements."], "members": [{"member": "MoTe2 (P6_3/mmc)", "r²SCAN+rVV10": 2.15, "rev-vdW-DF2": 1.86}, {"member": "MoSe2 (P6_3/mmc)", "note": "The charge in mid-gap is −1 in r²SCAN+rVV10, −1 in HSE06, 0 in rev-vdW-DF2. HSE06's value rests on elemental Co and Mo, and a hybrid is poorly suited to a magnetic metal.", "r²SCAN+rVV10": 3.48, "HSE06": 3.36, "rev-vdW-DF2": 3.19}, {"member": "MoS2 (P6_3/mmc)", "note": "HSE06's value rests on elemental Co and Mo, and a hybrid is poorly suited to a magnetic metal.", "r²SCAN+rVV10": 4.08, "HSE06": 3.99, "rev-vdW-DF2": 4.01}, {"member": "MoS2 (R3m)", "note": "HSE06's value rests on elemental Co and Mo, and a hybrid is poorly suited to a magnetic metal.", "r²SCAN+rVV10": 4.06, "HSE06": 3.89, "rev-vdW-DF2": 3.98}], "agreement": {"margin": 0.1, "all methods": {"on_each_member's_sign": {"agree": 4, "disagree": 0}, "on_each_pair's_order": {"agree": 5, "disagree": 0, "too_close_to_tell": 1}}, "rev-vdW-DF2 against r²SCAN+rVV10": {"on_each_member's_sign": {"agree": 4, "disagree": 0}, "on_each_pair's_order": {"agree": 5, "disagree": 0, "too_close_to_tell": 1}, "mean_difference": -0.182, "mean_absolute_difference_as_percent_of_the_mean_size": 5.3, "mean_absolute_difference_in_changes_between_members_as_percent_of_their_mean_size": 13.7}, "HSE06 against r²SCAN+rVV10": {"on_each_member's_sign": {"agree": 3, "disagree": 0}, "on_each_pair's_order": {"agree": 2, "disagree": 0, "too_close_to_tell": 1}, "mean_difference": -0.127, "mean_absolute_difference_as_percent_of_the_mean_size": 3.3, "mean_absolute_difference_in_changes_between_members_as_percent_of_their_mean_size": 13.3}}}]}